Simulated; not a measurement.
{"formula": "Ra2LuAmO6", "space_group": "Fm-3m", "property": "refractive index and optical absorption", "method": {"name": "r²SCAN by independent particles, moved to HSE06's gap, without excitons, local fields, phonons or spin–orbit coupling", "program": "dft", "known_error": "We have no test on magnets, and in our tests on 54 other crystals with direct gaps over 1.2 eV, it missed the refractive index measured below the gap by 3% on average."}, "notes": ["In a magnet one shift for all transitions is crude, and those within an ion's own shell, which colour many such crystals, are missing. Its magnetic order, with its orbitals, has less symmetry than the given structure, and so adds to any difference between polarisations. Domains, or warmth, would average that part out. With Am, spin–orbit coupling could lower the edge by anything from almost nothing to about 1.2 eV, and no value from this spectrum is corrected for that. If p, d or f levels of Am form a band edge, spin–orbit coupling mixes them, which can brighten a weak or forbidden transition, though not one that parity forbids. r²SCAN misplaces the f levels of Am, so the transitions from or to them are unreliable.", "Spin–orbit coupling, which is left out, splits a partly filled f shell, and may change the gap and this spectrum markedly.", "r²SCAN puts lutetium's filled 4f level too high, so it may form the valence top here or mix into it, where a real crystal's doesn't.", "The onsets share the error of HSE06's gap. We have no test on such magnets, and in our tests on four magnetic dioxides of actinides HSE06 missed the measured gap by 0.3 eV on average.", "The remaining notes are on the crystal's structure and ground state.", "Nearly all the compounds of Am and Ra from which the hull is built are copies of like elements' compounds, so a missing competing phase is likelier than usual.", "A partly filled 5f shell has several states in r²SCAN, and a calculation can end in one that is up to 0.1 eV per atom above the lowest, with another gap and another ranking of the magnetic orders. In our tests against measurement, r²SCAN bound trivalent americium too weakly, by about 0.8 eV for each Am atom, and tetravalent by 0.4. So it can make americium divalent where it really isn't.", "r²SCAN puts the filled 5f levels of americium too high and the empty ones too low, so the real gap may be much wider than r²SCAN's, as it was by 1.5 to 2 eV in our tests of three dioxides.", "With spin–orbit coupling a gap in r²SCAN is usually too narrow, so it needn't be nearer the real one than the gap without.", "r²SCAN can choose the wrong magnetic order, or give one to a crystal that really has none."], "caution": "Some of these results are doubtful; see the notes after them.", "values": {"refractive_index_at_long_wavelengths": 2.14, "electronic_permittivity": 4.58, "refractive_index_at_589_nm": 2.22, "abbe_number": 17, "onset_of_direct_absorption_at_1_per_μm_eV": 3.2, "onset_above_band_gap_eV": 0.14, "onset_of_direct_absorption_at_10_per_μm_eV": 3.32, "direct_absorption_at_589_nm_per_μm": 0, "efficiency_of_an_ideal_solar_cell_0.5_μm_thick_by_direct_absorption_percent": 2.0}, "structure": {"cell": {"a": 8.679}, "sites": [["Ra", "8c", 0.25, 0.25, 0.25], ["Lu", "4a", 0, 0, 0], ["Am", "4b", 0.5, 0.5, 0.5], ["O", "24e", 0.2539, 0, 0]], "relaxed_in": "r²SCAN", "starting_structure": "a guess, made by putting other elements into another crystal's structure, with its cell estimated from like compounds, by learned potentials and a fit to DFT's volumes"}, "ground_state": {"method": "r²SCAN", "program": "dft", "energy_above_hull_meV_per_atom": 0, "magnetic_order": "antiferromagnetic"}, "notes_on_the_results": {"notes": ["Every transition is moved up by 1.50 eV, which makes the least direct gap 3.07 eV, as in HSE06. That is also its band gap, to within 0.02 eV.", "The transition across r²SCAN's least direct gap is forbidden or nearly so: its Kane energy 2|p|²/m is under 0.01 eV. No transition at that point up to 3.0 eV higher has a mean Kane energy of 1 eV.", "The polarisations' onsets lie close together: their spread, from where one reaches 1 per μm to where all do, is 0.06 eV.", "Up to 10 eV, the mean ε₂, smoothed by 0.1 eV, has 5 peaks, of which the lowest in energy and the most prominent are 0.83 at 3.3 eV, 3.7 at 4.0 eV, 5.2 at 6.4 eV and 6.5 at 9.5 eV.", "Sunlight (AM1.5G) offers 1.6 mA/cm² above the band gap of 3.06 eV, of which a film 500 nm thick on a mirror, with no reflection at its front, absorbs 0.8. With only the radiative loss of a perfect absorber with that gap, a film's efficiency would be 2.0%.", "The order of its spins splits polarisations that the given structure makes alike, so the spread of the onsets is unsure, and the birefringence may owe something to that order.", "The remaining notes are on the crystal's structure and ground state.", "The ground state's moments on americium are the spins alone, without the orbital moments that spin–orbit coupling brings. The real moments on americium, and their order, may be quite different, or they may vanish."]}, "run_times": {"this_property": ["HSE06 single point with band energies, 2 runs (20 atoms, 16 k-points, bands at 3 k-points, spin-polarised): 4.8 to 5.8 min each on 32 vCPUs (Intel Xeon).", "PBEsol+U single point, 2 runs (20 atoms, 16 k-points, spin-polarised): 21 s each on 4 vCPUs (Intel Xeon).", "PBEsol+U search for the lowest filling of the orbitals (20 atoms, 16 k-points, spin-polarised, light settings): 29 s on 4 vCPUs (Intel Xeon).", "r²SCAN single point with independent-particle optics, 2 runs (20 atoms, 108 k-points, spin-polarised): 33 s (1 k-point for the optics, 84 empty bands) and 6.0 min (121 empty bands, k·p interpolation between the k-points) on 16 vCPUs.", "Together these used 7.5 vCPU-hours."]}}